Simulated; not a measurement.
{"formula": "SnTe", "space_group": "Fm-3m", "property": "the elastic constants, and the bulk, shear and Young's moduli", "method": {"name": "small strains, starting from the crystal as relaxed in SCAN", "program": "VASP 6.6.1", "run_in": "SCAN", "as_run": ["VASP strained the relaxed crystal, in SCAN."], "in_general": "The cell is strained slightly along each independent direction, its atoms are relaxed, and the elastic constants are read from the stresses, in the ground state's own method and magnetic order. The moduli are Hill's means for a dense polycrystal at 0 K. They say how a perfect crystal gives at first, and nothing of when it yields or breaks. Our DFT code, VASP or ABINIT gives the forces and stresses, and our own scripts fit the constants to them. Outside our DFT code they also relax the atoms, and they correct VASP's stress for its cutoff."}, "notes": ["VASP strained the relaxed crystal, in SCAN."], "caution": "Some of these results are doubtful; see the notes after them.", "structure": {"cell": {"a": 6.344}, "sites": [["Sn", "4a", 0, 0, 0], ["Te", "4b", 0.5, 0.5, 0.5]], "relaxed_in": "SCAN", "starting_structure": "a measured one from the Crystallography Open Database"}, "values": {"bulk_modulus_in_GPa": 43, "shear_modulus_in_GPa": 31, "Young's_modulus_in_GPa": 74}, "notes_on_the_results": {"notes": ["Elastic constants in GPa (atoms relaxed under strains of about 1%): C₁₁ = 126, C₁₂ = 1.5, C₄₄ = 18.1.", "A polycrystal, by Hill's mean: bulk modulus 43.2 GPa, shear modulus 30.6 GPa, Young's modulus 74.2 GPa, Poisson's ratio 0.21. The crystal is so anisotropic that the mean is only a rough guide, since Reuss's and Voigt's bounds put the shear modulus between 25.3 and 35.9 GPa."]}, "run_times": {"this_calculation": ["The learned potential PET-OMat, finite-difference Hessian to precondition DFT's relaxation, 2 runs (2 atoms): 1 s each on 4 vCPUs (Intel Xeon).", "VASP, SCAN relaxation in a fixed cell for the elastic constants, 2 runs (2 atoms, 9×9×9 k-mesh, 1 step): 36 to 41 s each on 16 vCPUs.", "Together these used 21 vCPU-minutes."]}}